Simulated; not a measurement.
{"formula": "Ba2PdAl7", "space_group": "P-4m2", "property": "plasma frequency and Fermi velocity", "method": {"name": "r²SCAN", "program": "The DFT code and BoltzTraP2 26.3.1", "known_error": "In our tests on 28 metals, its plasma frequencies missed the measured ones by 13% in the median and were mostly too high, most of all in the magnets Fe and FeSn, at 1.7 and 2.6 times the measured."}, "notes": ["BoltzTraP2 interpolated the bands from 1440 irreducible k-points. The sums over the Fermi surface are at 300 K, without spin–orbit coupling. The plasma frequency is Drude's, unscreened. All electrons are taken to have one mean free path λ, which isn't calculated. Correlations that make electrons heavier are left out."], "values": {"plasma_frequency_eV": 3.74, "rms_fermi_velocity_1e5_m_per_s": 5.07, "resistivity_times_mean_free_path_1e-16_ohm_m2": 19.7, "lowest_plasma_frequency_eV": 2.96, "highest_plasma_frequency_eV": 4.08, "resistivity_times_mean_free_path_along_best_axis_1e-16_ohm_m2": 16.5, "resistivity_times_mean_free_path_along_worst_axis_1e-16_ohm_m2": 32.4}, "structure": {"cell": {"a": 4.527, "c": 11.253}, "sites": [["Ba", "2g", 0, 0.5, 0.2478], ["Pd", "1a", 0, 0, 0], ["Al", "1b", 0.5, 0.5, 0], ["Al", "1c", 0.5, 0.5, 0.5], ["Al", "1d", 0, 0, 0.5], ["Al", "2g", 0, 0.5, 0.6347], ["Al", "2g", 0, 0.5, 0.8823]], "relaxed_in": "r²SCAN", "starting_structure": "a calculated one from the Alexandria database"}, "ground_state": {"method": "r²SCAN", "program": "dft", "energy_above_hull_meV_per_atom": 63, "magnetic_order": "none"}, "notes_on_the_results": {"notes": ["The plasma frequency is 4.08 eV in the ab plane and 2.96 along c, with a root mean square of 3.74. On their own k-mesh, these sums have 0.48 states per eV and atom at the Fermi level.", "The resistivity times λ is 16.5 × 10⁻¹⁶ Ω m² in the ab plane and 32.4 along c, with a harmonic mean of 19.7."]}, "run_times": {"this_property": ["r²SCAN single point with band energies (10 atoms, 196 k-points, bands at 42 k-points): 15 s on 4 vCPUs (AMD EPYC).", "r²SCAN single point with band energies, 8 runs (10 atoms, 196 k-points): from 11 s (bands at 320 k-points) to 30 s (bands at 1,440 k-points) on 16 vCPUs (AMD EPYC), summing to 2.2 min.", "BoltzTraP2, band interpolation and Boltzmann transport, 5 runs (10 atoms, 5 bands): from 4 s (42 irreducible k-points) to 19 s (1,440 irreducible k-points) on 4 vCPUs (AMD EPYC), summing to 41 s.", "Together these used 39 vCPU-minutes."]}}